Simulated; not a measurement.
{"formula": "Er2S3", "space_group": "P2_1/m", "property": "relaxed structure and ground state", "method": {"name": "vdW-DF2", "program": "VASP 6.6.1", "in_general": "The crystal is relaxed with density functional theory in VASP, a plane-wave PAW code, using vdW-DF2, a nonlocal van der Waals functional, with spin. DFT starts from a learned potential's guess (PET-MAD or PET-OMat) where that lies near the starting structure, and from the starting structure too where the guess goes far. A few collinear magnetic orders are tried wherever a moment survives, and the relaxation keeps the starting symmetry unless such an order lowers it. All this is at 0 K, for perfectly ordered crystals, without zero-point energy, spin–orbit coupling or a Hubbard U. VASP gives the energies, forces and stresses, and our own optimiser moves the atoms and the cell, with the stress corrected for the finite cutoff.", "caveats": ["Holding 4f in the core can leave false steps in formation energy against La and Lu, which keep it in the valence. We haven't measured them in vdW-DF2. A frozen 4f shell overstates the lanthanides' contraction. In our r²SCAN tests against measured cells, insulators' volumes were typically 2% too large with Pr or Nd and 1 to 2% too small with Dy to Tm, against 0.5% too large with Y, La or Lu.", "Our PAW files hold the 4f electrons of Er in the core, as those of a trivalent ion, so its 4f moments and levels are left out unless a method treats that shell by name."]}, "notes": ["Er is calculated as trivalent, with its 4f electrons held in the core, so their moment and levels are left out.", "Holding 4f in the core can leave false steps in formation energy against La and Lu, which keep it in the valence. We haven't measured them in vdW-DF2. A frozen 4f shell overstates the lanthanides' contraction. In our r²SCAN tests against measured cells, insulators' volumes were typically 2% too large with Pr or Nd and 1 to 2% too small with Dy to Tm, against 0.5% too large with Y, La or Lu."], "values": {"volume_Å3_per_atom": 24.81, "density_g_per_cm3": 5.77, "formation_energy_eV_per_atom": -2.251, "band_gap_eV": 1.71, "least_direct_gap_eV": 1.71, "magnetic_order_without_4f_moments": "none"}, "structure": {"cell": {"a": 10.272, "b": 4.069, "c": 18.011, "beta": 98.61}, "sites": [["Er", "2e", 0.009, 0.25, 0.0997], ["Er", "2e", 0.3128, 0.25, 0.4809], ["Er", "2e", 0.3136, 0.25, 0.7795], ["Er", "2e", 0.3757, 0.25, 0.0705], ["Er", "2e", 0.673, 0.25, 0.7179], ["Er", "2e", 0.9512, 0.25, 0.3857], ["S", "2e", 0.1341, 0.25, 0.9705], ["S", "2e", 0.1806, 0.25, 0.3201], ["S", "2e", 0.2294, 0.25, 0.6289], ["S", "2e", 0.4493, 0.25, 0.9245], ["S", "2e", 0.4907, 0.25, 0.2322], ["S", "2e", 0.5491, 0.25, 0.5763], ["S", "2e", 0.7937, 0.25, 0.866], ["S", "2e", 0.86, 0.25, 0.2153], ["S", "2e", 0.8826, 0.25, 0.5306]], "relaxed_in": "vdW-DF2", "starting_structure": "a measured one from the Crystallography Open Database", "before_relaxation": {"space_group": "P2_1/m", "cell": {"a": 10.072, "b": 3.976, "c": 17.389, "beta": 98.66}, "sites": [["Er", "2e", 0.0132, 0.25, 0.1014], ["Er", "2e", 0.311, 0.25, 0.4794], ["Er", "2e", 0.313, 0.25, 0.7796], ["Er", "2e", 0.3755, 0.25, 0.07], ["Er", "2e", 0.6705, 0.25, 0.7188], ["Er", "2e", 0.9508, 0.25, 0.3849], ["S", "2e", 0.1331, 0.25, 0.9685], ["S", "2e", 0.1795, 0.25, 0.3171], ["S", "2e", 0.2321, 0.25, 0.6269], ["S", "2e", 0.4474, 0.25, 0.9244], ["S", "2e", 0.4925, 0.25, 0.2323], ["S", "2e", 0.5481, 0.25, 0.5762], ["S", "2e", 0.7892, 0.25, 0.8688], ["S", "2e", 0.863, 0.25, 0.2176], ["S", "2e", 0.8847, 0.25, 0.5335]]}}, "measured": ["Measured at an unlisted temperature: a = 10.072 Å, b = 3.976 Å, c = 17.389 Å and β = 98.66° (Journal of Alloys and Compounds 323, 91, 2001; COD 1526828). The relaxed volume is 8.1% larger. In the measured cell, the relaxed fractional coordinates put every atom within 0.08 Å of its measured place."], "notes_on_the_results": {"notes": ["Relaxed Er₂S₃: space group P2_1/m, 30 atoms in the primitive cell, 24.81 Å³ per atom, 5.77 g/cm³", "Neighbours: Er1 and Er3 have 6 S at 2.71 to 2.89 Å [ErS₆ octahedron, angles 78 to 107°]. Er2 and Er6 have 7 S at 2.74 to 3.07 Å. Er4 has 7 S at 2.71 to 3.01 Å. Er5 has 6 S at 2.67 to 2.87 Å [ErS₆ octahedron, angles 84 to 99°]. S1, S2 and S3 have 4 Er at 2.68 to 3.01 Å. S4 and S6 have 4 Er at 2.67 to 2.84 Å. S5 and S7 have 5 Er at 2.77 to 3.01 Å. S8 has 4 Er (2 at 2.72, 1 at 2.76 and 1 at 3.07 Å). S9 has 5 Er (1 at 2.80, 2 at 2.84 and 2 at 2.93 Å). The shortest Er–Er distance is 3.85 Å.", "Formation energy: −2.251 eV per atom, from hcp Er (space group P6_3/mmc) and orthorhombic S₈ (space group Fddd).", "Magnetism: no moments survive from a start with parallel spins. Er's 4f moment is left out, since its 4f electrons are held in the core.", "Band gap (vdW-DF2): 1.71 eV, direct, at Γ."]}, "run_times": {"this_calculation": ["The learned potential PET-OMat, first guess at the structure, which DFT may not use (30 atoms): 8 s on 4 vCPUs (Intel Xeon).", "VASP, vdW-DF2 single point, 2 runs (30 atoms): 1.7 min (8 k-points, spin-polarised, light settings) and 2.8 min (30 k-points) on 32 vCPUs (AMD EPYC).", "The learned potential PET-OMat, finite-difference Hessian to precondition DFT's relaxation (30 atoms): 11 s on 4 vCPUs (Intel Xeon).", "VASP, vdW-DF2 relaxation (30 atoms, 8 k-points, 4 steps): 3.7 min on 32 vCPUs (AMD EPYC).", "VASP, vdW-DF2 single point with band energies (30 atoms, 12 k-points, bands at 57 k-points): 5.9 min on 32 vCPUs (AMD EPYC).", "Together these used 7.5 vCPU-hours."]}}